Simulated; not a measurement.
{"formula": "Al3YC3", "space_group": "R-3m", "property": "random alloy", "of": {"alloy": "(Al1-xYx)4C3", "x": 0.25}, "method": {"name": "r²SCAN on a special quasirandom cell of 105 atoms, at 0 K and without the entropy of mixing; the gap is HSE06's without spin–orbit coupling, self-consistent on one k-point, plus what a dense mesh adds in the end members, and with degenerate band edges averaged", "program": "The DFT code, and icet 4.0 for the arrangement", "known_error": "In our tests on 150 semiconductors to which it gave 1 to 4 eV, HSE06 missed the measured gap by 0.3 eV on average, and was up to about 1 eV too narrow in ionic ones."}, "notes": ["The distances are means over each shared site's 1 or 4 nearest atoms in the structure that is given, and leave out any bond that the cell has formed since.", "Y is spread evenly over 2 kinds of site, though real atoms may prefer one.", "Coordinates of k are in the reciprocal axes of the conventional cell."], "caution": "Some of these results are doubtful; see the notes after them.", "values": {"band_gap_eV": 1.45, "band_gap_with_spin_orbit_eV": null, "gap_type": null, "bowing_at_this_x_eV": null, "end_members_gaps_in_this_structure_eV": {"Al4C3": 2.15, "Y4C3": 0.53}, "mixing_energy_meV_per_atom": 96.6, "interaction_parameter_eV_per_shared_site": 0.902, "formation_energy_eV_per_atom": -0.13, "density_g_per_cm3": 3.57, "volume_Å3_per_atom": 13.69, "volume_above_vegards_law_percent": 2.2, "mean_lengths_of_the_given_structures_bonds_Å": {"Al–C": 2.06, "Y–C": 2.35}}, "structure": {"cell": {"a": 3.583, "c": 25.88}, "sites": [[{"Al": 0.75, "Y": 0.25}, "6c", 0, 0, 0.1285], [{"Al": 0.75, "Y": 0.25}, "6c", 0, 0, 0.2933], ["C", "3a", 0, 0, 0], ["C", "6c", 0, 0, 0.2169]], "relaxed_in": "r²SCAN", "starting_structure": "one between the relaxed Al4C3 and Y4C3, both begun in the structure of Al4C3, which is a measured one from the Crystallography Open Database"}, "ground_state": {"method": "r²SCAN", "program": "dft", "energy_above_hull_meV_per_atom": 303}, "notes_on_the_results": {"notes": ["The cell didn't keep the structure that is given, since its atoms moved up to 1.2 Å from their sites, so its values are those of a distorted form.", "The valence top has only 19% of its weight at zone-boundary point k = (0, 0, 1.5) and the conduction bottom has only 23% of its weight at zone-boundary point k = (0, 0.5, 1), unlike an end member's, so the gap counts as neither direct nor indirect. It may be narrower in a larger cell.", "The gap with spin–orbit coupling has no value, since an end member's gap in r²SCAN is too narrow for the coupling's change to be told. Taken as it stands, the coupling's change of 0.00 eV would give 1.45 eV.", "The bowing has no value, since a band edge is unlike the end members'. Taken as they stand, the gaps would give 4.01 eV.", "That figure is of the gap from zone-boundary point k = (0, 0, 1.5) to zone-boundary point k = (0, 0.5, 1), which is 2.33 eV in Al4C3 and 1.84 in Y4C3.", "Among measured and predicted phases the hull is of YAl3C3 (P6_3mc), and lies 206 meV per atom below the end members in this structure, from which the mixing energy is taken.", "The structure is the supercell's average, in Al4C3's symmetry, and the atoms lie up to 1.21 Å from its sites. A learned potential took the relaxation's first steps, and DFT finished it.", "The formation energy is relative to fcc Al, hcp Y (ferromagnetic in r²SCAN, unlike the real metal; the moments lower that metal by about 40 meV per Y atom) and graphite.", "The crystal lies 303 meV per atom above another structure of this formula, one from the Materials Project in space group P6_3mc. That structure has a formation energy of −0.433 eV per atom and 12.5 Å³ per atom, and is listed with 14 atoms in its primitive cell. On its own mesh of k-points, that structure's gap is 0.3 eV in r²SCAN (a full calculation, which looks between those k-points, may find it up to 1 eV narrower, or closed)."]}, "run_times": {"this_property": ["r²SCAN single point, 2 runs (7 atoms): 3 s (121 k-points, spin-polarised) and 3 s (578 k-points) on 4 vCPUs (AMD EPYC).", "r²SCAN relaxation (7 atoms, 121 k-points, 5 steps): 3 s on 4 vCPUs (AMD EPYC).", "r²SCAN single point with band energies, 2 runs (7 atoms, 121 k-points): 3 s (bands at 95 k-points) and 9 s (bands at 22 k-points) on 4 vCPUs.", "The learned potential PET-MAD, first guess at the structure, which DFT may not use (7 atoms): 13 s on 4 vCPUs (AMD EPYC).", "r²SCAN single point, 9 runs (7 atoms): from 6 s (100 k-points, spin-polarised) to 16 s (338 k-points) on 4 vCPUs, summing to 93 s.", "r²SCAN relaxation, 3 runs (7 atoms): from 6 s (50 k-points, 7 steps) to 11 s (144 k-points, 6 steps) on 4 vCPUs, summing to 24 s.", "r²SCAN relaxation (105 atoms, 2×2×2 k-mesh, 8 steps): 58 s on 16 vCPUs (Intel Xeon).", "r²SCAN single point with band energies, 4 runs (7 atoms): from 6 s (15 k-points, bands at 5 k-points) to 20 s (169 k-points, bands at 89 k-points) on 4 vCPUs (Intel Xeon), summing to 43 s.", "r²SCAN single point with band energies (105 atoms, 1 k-point, bands at 8 k-points): 27 s on 16 vCPUs (Intel Xeon).", "The learned potential PET-MAD, relaxations of the shaken end members, with the choice of their supercell (105 atoms): 24 s on 4 vCPUs (Intel Xeon).", "HSE06 single point with band energies, 4 runs (7 atoms, bands at 5 k-points): from 7 s (98 k-points) to 10 s (15 k-points) on 16 vCPUs, summing to 36 s.", "icet and the learned potential PET-MAD, search for a special quasirandom structure, and its relaxation to start DFT from (105 atoms): 60 s on 4 vCPUs (Intel Xeon).", "r²SCAN+SOC single point with band energies, 2 runs (7 atoms, 15 k-points, bands at 5 k-points): 8 to 15 s each on 4 vCPUs (Intel Xeon).", "HSE06 single point with unfolded bands (105 atoms, 1 k-point, bands at 4 k-points): 14 min on 16 vCPUs (Intel Xeon).", "Together these used 4.7 vCPU-hours.", "Its runs, timed or not, include those on its pure end members."]}}